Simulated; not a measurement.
{"formula": "Pt2Ag4Au3", "space_group": "P-1", "property": "orbital make-up of the electronic states", "method": {"name": "r²SCAN, with Löwdin's projections of the states", "program": "our DFT code", "known_error": "In our tests on 61 crystals, our DFT code and VASP agreed within 0.05 eV on a centre and 1 point on a share nine times in ten, but another choice of orbitals often changes a share by 10 to 60% of itself, and typically moves a centre by 0.1 eV, or by 0.3 for an early metal's d and 0.7 for a metal's p."}, "notes": ["Our DFT code projects the states on free atoms' orbitals, made orthogonal by Löwdin's method, and our own script averages over energy, so counts and shares are approximate.", "A shell's centre is the mean energy of the middle 80% of its filled states, over all its element's atoms, and its marks are the means around their 10% and 90% points. Its count includes its share of the bonds, so a formally empty shell has one too.", "Energies are from the Fermi level, and states are counted down to −12 eV. A shell may have gaps between its marks, so its centre is a mean and needn't be a level. Weight in a distant band can pull a mark far out, and the centre too.", "Densities of states are of both spins, and are converged to about 5%, except beside narrow peaks and in dips. Those at the Fermi level are averaged over about 0.1 eV, so beside a steep edge they take in its tail.", "These states are calculated without spin–orbit coupling, which would split Au 5d and Pt 5d."], "caution": "Some of these results are doubtful; see the notes after them.", "values": {"filled_shells": {"Pt 5d": {"electrons_per_atom": 9.3, "centre_eV": -2.32, "lower_mark_eV": -5.2, "upper_mark_eV": -0.9}, "Ag 4d": {"electrons_per_atom": 9.9, "centre_eV": -4.53, "lower_mark_eV": -6.1, "upper_mark_eV": -2.7}, "Au 5d": {"electrons_per_atom": 9.8, "centre_eV": -4.26, "lower_mark_eV": -6.1, "upper_mark_eV": -2.1}}, "states_at_the_fermi_level_per_eV_per_atom": 0.3, "mean_states_per_eV_per_atom_in_ranges_from_the_fermi_level": {"−1.5 to 0 eV": 0.82, "−0.3 to 0 eV": 0.31, "0 to 0.3 eV": 0.31, "0 to 1.5 eV": 0.26}, "shares_at_the_fermi_level_percent": {"Pt 5d": 28, "Au 5d": 10, "Ag 4d": 8, "the rest": 53}, "states_at_the_fermi_level_per_eV_per_atom_of_its_element": {"Pt 5d": 0.38, "Ag 4d": 0.055, "Au 5d": 0.094}}, "structure": {"cell": {"a": 4.971, "b": 4.978, "c": 7.034, "alpha": 90.11, "beta": 88.93, "gamma": 60.28}, "sites": [["Pt", "2i", 0.3366, 0.6654, 0.6654], ["Ag", "2i", 0.0003, 0.3348, 0.6663], ["Ag", "2i", 0.3347, 0.3355, 0.0002], ["Au", "1a", 0, 0, 0], ["Au", "2i", 0.3316, 0.9976, 0.3335]], "relaxed_in": "r²SCAN", "starting_structure": "a calculated one from the Alexandria database"}, "ground_state": {"method": "r²SCAN", "program": "our DFT code", "energy_above_hull_meV_per_atom": 34, "magnetic_order": "none"}, "notes_on_the_results": {"notes": ["Within 1.5 eV of the Fermi level the density of states, per eV and atom and averaged over about 0.1 eV, is highest (1.64) at −1.15 eV. Within 1.5 eV of the Fermi level it is lowest (0.23) at +1.45 eV.", "The rest of the states lies in shells that aren't named, such as most elements' outer s, or in no orbital, as between the atoms. At the Fermi level it is so large that the named shells are a poor description. Most metals' empty p shells aren't projected on, so their neighbours' counts and shares take in part of that weight."]}, "run_times": {"this_property": ["Our DFT code, r²SCAN single point with density of states (9 atoms, 320 k-points, 2,250-point k-mesh for the density of states): 45 s on 16 vCPUs (AMD EPYC)."]}}